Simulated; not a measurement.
{"formula": "CeEuCoH6", "space_group": "F-43m", "property": "orbital make-up of the electronic states", "method": {"name": "r²SCAN, with Löwdin's projections of the states", "program": "our DFT code", "known_error": "In our tests on 61 crystals, our DFT code and VASP agreed within 0.05 eV on a centre and 1 point on a share nine times in ten, but another choice of orbitals often changes a share by 10 to 60% of itself, and typically moves a centre by 0.1 eV, or by 0.3 for an early metal's d and 0.7 for a metal's p."}, "notes": ["Our DFT code projects the states on free atoms' orbitals, made orthogonal by Löwdin's method, and our own script averages over energy, so counts and shares are approximate.", "A shell's centre is the mean energy of the middle 80% of its filled states, over all its element's atoms, and its marks are the means around their 10% and 90% points. Its count includes its share of the bonds, so a formally empty shell has one too.", "Energies are from the valence-band top, and states are counted down to −12 eV, or −17 for Ce 5d and Eu 5d. A shell may have gaps between its marks, so its centre is a mean and needn't be a level. Weight in a distant band can pull a mark far out, and the centre too.", "The shares of the highest filled and the lowest empty state are means over any states that are degenerate with them. Those within 0.3 eV can differ, since a flatter band nearby can outweigh that state.", "The rest of the states lies in shells that aren't named, such as most elements' outer s, or in no orbital, as between the atoms. Most metals' empty p shells aren't projected on, so their neighbours' counts and shares take in part of that weight.", "The d shells of Ce and Eu are wide enough to take in part of the neighbours' states, so their weight in the filled states can be too high.", "These states are calculated without spin–orbit coupling, which would split Ce 4f and Eu 4f.", "The remaining notes are on the crystal's structure and ground state.", "r²SCAN leaves the 4f electron of trivalent Ce at the Fermi level, which can make an insulator a metal. A partly filled 4f shell has several states in r²SCAN, and a calculation can end in one that is up to 0.1 eV per atom above the lowest. r²SCAN can make the volume of a compound of divalent Eu 5% too small.", "r²SCAN puts europium's filled 4f states too high, so the real gap may be much wider than r²SCAN's.", "r²SCAN can choose the wrong magnetic order, or give one to a crystal that really has none.", "r²SCAN puts the magnetic metals Cr, Fe and Co too low in energy beside many of their compounds, so this crystal's energy above the hull may be too high."], "caution": "The crystal's structure or ground state is in some doubt; see the notes after the results.", "values": {"filled_shells": {"Ce 5d": {"electrons_per_atom": 1.9, "centre_eV": -4.23, "lower_mark_eV": -6.7, "upper_mark_eV": -0.8}, "Ce 4f": {"electrons_per_atom": 1.2, "centre_eV": -0.75, "lower_mark_eV": -2.7, "upper_mark_eV": -0.6}, "Eu 5d": {"electrons_per_atom": 1.6, "centre_eV": -4.49, "lower_mark_eV": -7.0, "upper_mark_eV": -0.9}, "Eu 4f": {"electrons_per_atom": 6.9, "centre_eV": -0.37, "lower_mark_eV": -0.5, "upper_mark_eV": -0.3}, "Co 3d": {"electrons_per_atom": 7.8, "centre_eV": -2.73, "lower_mark_eV": -5.6, "upper_mark_eV": -1.5}, "H 1s": {"electrons_per_atom": 1.2, "centre_eV": -5.36, "lower_mark_eV": -7.4, "upper_mark_eV": -3.7}}, "shares_within_0.3_eV_of_the_valence_band_top_percent": {"Eu 4f": 80, "Ce 5d": 6, "Co 3d": 4, "Eu 5d": 4, "H 1s": 3, "Ce 4f": 2, "the rest": 1}, "shares_within_0.3_eV_of_the_conduction_band_bottom_percent": {"Ce 4f": 90, "Eu 5d": 4, "Ce 5d": 3, "Eu 4f": 1, "Co 3d": 1, "the rest": 1}, "shares_of_the_highest_filled_state_percent": {"Eu 4f": 45, "Co 3d": 16, "H 1s": 13, "Ce 5d": 10, "Ce 4f": 10, "Eu 5d": 6, "the rest": 1}, "shares_of_the_lowest_empty_state_percent": {"Ce 5d": 49, "Eu 5d": 36, "Ce 4f": 11, "Eu 4f": 2, "Co 3d": 1, "H 1s": 1}}, "structure": {"cell": {"a": 7.24}, "sites": [["Ce", "4a", 0, 0, 0], ["Eu", "4b", 0.5, 0.5, 0.5], ["Co", "4c", 0.25, 0.25, 0.25], ["H", "24g", 0.017, 0.25, 0.25]], "relaxed_in": "r²SCAN", "starting_structure": "a calculated one, made by putting other elements into a structure from the Materials Project or the Crystallography Open Database and relaxing it with the learned potential PET-OMat"}, "ground_state": {"method": "r²SCAN", "program": "our DFT code", "energy_above_hull_meV_per_atom": 17, "magnetic_order": "antiferromagnetic", "kind_of_order_is_decided_in_this_method": false}, "notes_on_the_results": {"notes": ["The remaining notes are on the crystal's structure and ground state.", "The magnetic order is undecided, since the lowest states are too close to rank with confidence.", "In its magnetic order, a distortion strains the crystal by up to 0.5% and shifts atoms by up to 0.03 Å, which is averaged out in the structure that is given."]}, "run_times": {"this_property": ["Our DFT code, r²SCAN single point with density of states (18 atoms, 8×8×8 k-mesh, 13×13×13 k-mesh for the density of states, spin-polarised): 2.3 min on 16 vCPUs (Intel Xeon)."]}}